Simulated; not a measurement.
{"formula": "CuAgAu", "space_group": "P2_1/m", "property": "optical response and colour of a metal", "method": {"name": "r²SCAN", "program": "dft", "known_error": "In our tests on 21 metals, its reflectance near 633 nm missed the measured one by 4 percentage points in the median, but by 19 to 28 in copper, TiN and AuAl₂, and in an earlier test by 38 in VN."}, "notes": ["The spectrum is that of independent particles, without local fields or spin–orbit coupling. The free electrons' damping isn't calculated, but taken as 0.1 eV. The transitions between bands are smeared by 0.1 eV, and their lifetimes, which would smooth peaks and dips, are left out.", "A reflectance is a flat surface's at normal incidence, and the colour is that of its mirror reflection in daylight. They and ε are means over polarisations. The film is free-standing and has that mean ε, and the sunlight is AM1.5G. The sphere is far smaller than the wavelength, and a value for a range is a mean over photon energy.", "r²SCAN puts the filled d bands of Cu, Ag and Au too high, so any transitions from them begin too low, in a true metal by some tenths of an eV.", "The lowest plasmon is taken as the first energy at which ε₁ rises through zero with an ε₂ under 2, or under 5 if that zero is sharp."], "structure": {"cell": {"a": 2.818, "b": 4.148, "c": 8.073, "beta": 99.92}, "sites": [["Cu", "2e", 0.0381, 0.25, 0.0825], ["Ag", "2e", 0.2068, 0.25, 0.4136], ["Au", "2e", 0.3952, 0.25, 0.787]], "relaxed_in": "r²SCAN", "starting_structure": "a calculated one from the Alexandria database"}, "values": {"unscreened_plasma_energy_of_free_electrons_eV": 7.3, "least_unscreened_plasma_energy_over_polarisations_eV": 6.59, "polarisation_of_plasmon_and_onset": "in the direction in which the crystal conducts best", "lowest_plasmon_eV": null, "interband_onset_eV": null, "reflectance_percent": {"450 nm": 55, "550 nm": 65, "633 nm": 77, "650 nm": 79}, "permittivity_at_633_nm": {"ε1": -12, "ε2": 7.2}, "interband_ε2": {"0.5 eV": 57, "0.75 eV": 45, "1 eV": 23, "1.25 eV": 16, "1.5 eV": 9.5, "2 eV": 6.6, "3 eV": 6.6, "5 eV": 4.4}, "plasmonic_quality_−ε1/ε2_at_633_nm": 1.7, "colour_CIELAB": {"L*": 85, "a*": 3, "b*": 10, "C*": 11}, "sunlight_absorbed_by_an_opaque_piece_percent": 23, "daylight_through_a_10_nm_film_percent": 42, "width_of_hyperbolic_range_eV": 0.0, "absorption_of_a_small_sphere_in_water_um2_per_um3": {"400 to 700 nm": 29, "700 to 1350 nm": 2.0}, "mean_interband_ε2_from_800_to_2500_nm": 29}, "ground_state": {"method": "r²SCAN", "program": "dft", "energy_above_hull_meV_per_atom": 39, "magnetic_order": "none"}, "notes_on_the_results": {"notes": ["The free electrons' plasma energy is 7.30 eV (7.7 along a, 7.6 along b and 6.6 perpendicular to the ab plane). The plasmon is given for light polarised in the direction in which the crystal conducts best. That polarisation's ε₁ first rises through zero at 6.47 eV, but with an ε₂ of 3.0 that is too damped to count as a plasmon. With such a loss a zero counts only if its width is under a fifth of its energy, and this one's width is 4.02 eV. That polarisation has no plasmon up to 24 eV.", "For light polarised in the direction in which the crystal conducts best, the ε₂ of the transitions between bands is already over 1 at 0.3 eV, the lowest energy that is looked at, so no onset is given.", "At 633 nm, depending on the polarisation, the reflectance runs from 76 to 79%, a contrast of 4 points by the unrounded values.", "The absorption of a small sphere of it in water has no strong, clear peak between 0.5 and 5 eV, but rises to 89 μm² per μm³ by 5 eV. The sphere's plasmon needs ε₁ near −3.5 and a small ε₂.", "From 5.94 eV to 6.46 eV, ε₁ is negative for one polarisation and positive for another. But to count as hyperbolic it has to be larger in size than ε₂ in both, and no such range is 0.05 eV wide. Within that stretch it comes nearest at 6.24 eV, where ε is −0.21 + 3.3i along a and 0.24 + 3.4i perpendicular to the ab plane."]}, "run_times": {"this_property": ["r²SCAN single point with independent-particle optics (6 atoms, 672 k-points, 336-point k-mesh for the optics, 89 bands, k·p interpolation between the k-points): 2.0 min on 4 vCPUs (AMD EPYC)."]}}